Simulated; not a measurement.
{"formula": "Y3AgAl", "space_group": "Cmcm", "property": "magnetic ground state among collinear orders", "method": {"name": "r²SCAN", "program": "dft", "known_error": "On metals with no moment on V to Ni or in an f shell in our tests, it told rightly whether a magnet has a net moment or is an antiferromagnet in 4 of 7, gave moments to 7 of 18 that have no magnetic order, and made weak magnets' moments several times too large. Its competing phases and elements may have used any of our builds. Put on one zero, their energies agreed within 0.13 meV per atom in nine of ten, but about one magnetic run in fifty ended in another state."}, "notes": ["The moments are spins alone, and a site's is that within a sphere whose radius is about 0.4 of its atom's shortest bond.", "A label such as Y3 counts that element's sites, in the structure's order.", "r²SCAN can give a metal moments that are too large, or that the real one lacks, and can choose the wrong order."], "caution": "Some of these results are doubtful; see the notes after them.", "values": {"magnetic_order": "antiferromagnetic", "kind_of_order_is_decided_in_this_method": true, "net_moment_μB_per_formula_unit": 0.0, "site_moments_μB": {"Y3": [0.27, -0.27]}, "list_of_orders": [{"order": "the ground state's order (spins opposed in half of the Y3–Y3 pairs at 5.19 Å)", "energy_meV_per_magnetic_atom": -2.9}, {"order": "parallel spins (0.3 μB on Y)", "energy_meV_per_magnetic_atom": 0}, {"order": "spins opposed in half of the Y1–Y1 pairs at 3.55 Å, all at 5.19 Å, all of the Y3–Y3 pairs at 5.19 Å and all of the Y1–Y3 pairs at 7.21 Å", "energy_meV_per_magnetic_atom": 0.2}]}, "structure": {"cell": {"a": 5.154, "b": 19.497, "c": 5.191}, "sites": [["Y", "4c", 0, 0.0639, 0.25], ["Y", "4c", 0, 0.2491, 0.25], ["Y", "4c", 0, 0.4337, 0.25], ["Ag", "4c", 0, 0.6573, 0.25], ["Al", "4c", 0, 0.8432, 0.25]], "relaxed_in": "r²SCAN", "starting_structure": "a calculated one from the Alexandria database"}, "ground_state": {"method": "r²SCAN", "program": "dft", "energy_above_hull_meV_per_atom": 38}, "notes_on_the_results": {"notes": ["By their coarse meshes of k-points, the list's energies can be several meV off.", "Spins are parallel out to 3.66 Å, and opposed in all of the Y3–Y3 pairs at 5.15 Å and in none at 5.19 Å.", "This is the lowest state found from 21 collinear starts. The list's distances and energies, per magnetic atom, are from rougher runs with fewer k-points, on the structure relaxed from parallel spins. With the two compared states relaxed and with the full k-points, this state lies 5.6 meV per magnetic atom below parallel spins. The list leaves out further states, from +5.0 up. The atoms that count as magnetic here are 1/3 of the Y."]}}